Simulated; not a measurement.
{"formula": "LaPd4As2", "space_group": "Cmmm", "property": "Bader charges", "method": {"name": "r²SCAN, with Bader's analysis of the density", "program": "our DFT code", "known_error": "In our tests on over 100 crystals, our DFT code's and VASP's mean charges of an element differed by 0.01 e in the median, and by about 0.3 e at most, in perchlorates, where our DFT code's match a calculation with all the electrons."}, "notes": ["A Bader charge is not an oxidation state: in a salt it's usually smaller, and in an alloy it also counts how the atoms share the space.", "Our own script averages the atoms' charges, and gives any maximum of the density on a bond between two like atoms of a non-metal or metalloid to those atoms.", "Electrons between the atoms, as in an electride, count as an atom's unless the density has a maximum there."], "caution": "The crystal's structure or ground state is in some doubt; see the notes after the results.", "values": {"mean_charges_e": {"La": 1.68, "Pd": -0.28, "As": -0.28}, "mean_basin_volumes_Å3": {"La": 21.1, "Pd": 17.8, "As": 18.0}}, "structure": {"cell": {"a": 4.375, "b": 13.179, "c": 4.456}, "sites": [["La", "2a", 0, 0, 0], ["Pd", "4i", 0, 0.3207, 0], ["Pd", "4j", 0, 0.1821, 0.5], ["As", "4j", 0, 0.4015, 0.5]], "relaxed_in": "r²SCAN", "starting_structure": "a calculated one from the Alexandria database"}, "ground_state": {"method": "r²SCAN", "program": "our DFT code", "energy_above_hull_meV_per_atom": 56, "magnetic_order": "none"}, "notes_on_the_results": {"notes": ["The remaining notes are on the crystal's structure and ground state.", "The crystal lies 56 meV per atom above another structure of this formula, one from Alexandria in space group P4_2/mnm."]}, "run_times": {"this_property": ["Our DFT code, r²SCAN single point with Bader charges (7 atoms, 672 k-points): 18 s on 4 vCPUs (AMD EPYC)."]}}